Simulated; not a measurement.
{"formula": "InGa6", "space_group": "P4/nbm", "property": "orbital make-up of the electronic states", "method": {"name": "r²SCAN, with Löwdin's projections of the states", "program": "our DFT code", "known_error": "In our tests on 61 crystals, our DFT code and VASP agreed within 0.05 eV on a centre and 1 point on a share nine times in ten, but another choice of orbitals often changes a share by 10 to 60% of itself, and typically moves a centre by 0.1 eV, or by 0.3 for an early metal's d and 0.7 for a metal's p."}, "notes": ["Our DFT code projects the states on free atoms' orbitals, made orthogonal by Löwdin's method, and our own script averages over energy, so counts and shares are approximate.", "A shell's centre is the mean energy of the middle 80% of its filled states, over all its element's atoms, and its marks are the means around their 10% and 90% points. Its count includes its share of the bonds, so a formally empty shell has one too.", "Energies are from the Fermi level, and states are counted down to −17 eV. A shell may have gaps between its marks, so its centre is a mean and needn't be a level. Weight in a distant band can pull a mark far out, and the centre too.", "Densities of states are of both spins, and are converged to about 5%, except beside narrow peaks and in dips. Those at the Fermi level are averaged over about 0.1 eV, so beside a steep edge they take in its tail.", "The rest of the states lies in shells that aren't named, such as most elements' outer s, or in no orbital, as between the atoms.", "These states are calculated without spin–orbit coupling, which would split In 5p."], "values": {"filled_shells": {"In 5s": {"electrons_per_atom": 1.3, "centre_eV": -3.9, "lower_mark_eV": -8.0, "upper_mark_eV": -0.6}, "In 5p": {"electrons_per_atom": 1.3, "centre_eV": -4.26, "lower_mark_eV": -9.5, "upper_mark_eV": -0.8}, "Ga 4s": {"electrons_per_atom": 1.1, "centre_eV": -5.73, "lower_mark_eV": -10.0, "upper_mark_eV": -1.4}, "Ga 4p": {"electrons_per_atom": 1.9, "centre_eV": -3.98, "lower_mark_eV": -8.9, "upper_mark_eV": -0.6}}, "states_at_the_fermi_level_per_eV_per_atom": 0.43, "mean_states_per_eV_per_atom_in_ranges_from_the_fermi_level": {"−1.5 to 0 eV": 0.39, "−0.3 to 0 eV": 0.39, "0 to 0.3 eV": 0.37, "0 to 1.5 eV": 0.35}, "shares_at_the_fermi_level_percent": {"Ga 4p": 69, "Ga 4s": 16, "In 5s": 8, "In 5p": 5, "the rest": 2}, "states_at_the_fermi_level_per_eV_per_atom_of_its_element": {"In 5s": 0.23, "In 5p": 0.16, "Ga 4s": 0.08, "Ga 4p": 0.35}}, "structure": {"origin_choice": 2, "cell": {"a": 5.921, "c": 7.814}, "sites": [["In", "2c", 0.75, 0.25, 0], ["Ga", "4g", 0.25, 0.25, 0.1624], ["Ga", "8m", 0.0794, 0.9206, 0.3567]], "relaxed_in": "r²SCAN", "starting_structure": "a calculated one from the Alexandria database"}, "ground_state": {"method": "r²SCAN", "program": "our DFT code", "energy_above_hull_meV_per_atom": 75, "magnetic_order": "none"}, "notes_on_the_results": {"notes": ["Within 1.5 eV of the Fermi level the density of states, per eV and atom and averaged over about 0.1 eV, is highest (0.43) at the Fermi level. Within 1.5 eV of the Fermi level it is lowest (0.29) at +0.45 eV."]}, "run_times": {"this_property": ["Our DFT code, r²SCAN single point with density of states (14 atoms, 180 k-points, 1,089-point k-mesh for the density of states): 18 s on 16 vCPUs (AMD EPYC)."]}}